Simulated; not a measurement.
{"formula": "Hf3Zr2In2", "space_group": "C2/m", "property": "Bader charges", "method": {"name": "r²SCAN, with Bader's analysis of the density", "program": "our DFT code", "known_error": "In our tests on over 100 crystals, our DFT code's and VASP's mean charges of an element differed by 0.01 e in the median, and by about 0.3 e at most, in perchlorates, where our DFT code's match a calculation with all the electrons."}, "notes": ["Sites are numbered by element in the order of the structure's list, and are given only where an element's atoms differ by 0.05 e or more.", "A Bader charge is not an oxidation state: in a salt it's usually smaller, and in an alloy it also counts how the atoms share the space.", "Our own script averages the atoms' charges, and gives any maximum of the density on a bond between two like atoms of a non-metal or metalloid to those atoms.", "Electrons between the atoms, as in an electride, count as an atom's unless the density has a maximum there.", "The values leave out spin–orbit coupling."], "structure": {"cell": {"a": 10.418, "b": 4.163, "c": 7.182, "beta": 95.55}, "sites": [["Hf", "2a", 0, 0, 0], ["Hf", "4i", 0.2813, 0, 0.8593], ["Zr", "4i", 0.1432, 0, 0.4265], ["In", "4i", 0.4269, 0, 0.2789]], "relaxed_in": "r²SCAN", "starting_structure": "a calculated one from the Alexandria database"}, "values": {"mean_charges_e": {"Hf": 0.32, "Zr": 0.72, "In": -1.19}, "charges_of_unlike_sites_e": {"Hf1": 0.44, "Hf2": 0.25}, "mean_basin_volumes_Å3": {"Hf": 21.0, "Zr": 19.3, "In": 26.7}}, "ground_state": {"method": "r²SCAN", "program": "our DFT code", "energy_above_hull_meV_per_atom": 37, "magnetic_order": "none"}, "run_times": {"this_property": ["Our DFT code, r²SCAN single point with Bader charges (7 atoms, 576 k-points): 14 s on 16 vCPUs (AMD EPYC)."]}}